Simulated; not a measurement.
{"formula": "Ca2HfZrN4", "space_group": "P2/m", "property": "Bader charges", "method": {"name": "r²SCAN, with Bader's analysis of the density", "program": "our DFT code", "known_error": "In our tests on over 100 crystals, our DFT code's and VASP's mean charges of an element differed by 0.01 e in the median, and by about 0.3 e at most, in perchlorates, where our DFT code's match a calculation with all the electrons."}, "notes": ["A Bader charge is not an oxidation state: in a salt it's usually smaller, and in an alloy it also counts how the atoms share the space.", "Our own script averages the atoms' charges, and gives any maximum of the density on a bond between two like atoms of a non-metal or metalloid to those atoms.", "The values leave out spin–orbit coupling."], "structure": {"cell": {"a": 5.706, "b": 3.294, "c": 5.904, "beta": 108.8}, "sites": [["Ca", "1a", 0, 0, 0], ["Ca", "1e", 0.5, 0.5, 0], ["Hf", "1f", 0, 0.5, 0.5], ["Zr", "1g", 0.5, 0, 0.5], ["N", "2m", 0.236, 0, 0.7137], ["N", "2n", 0.26, 0.5, 0.2859]], "relaxed_in": "r²SCAN", "starting_structure": "a calculated one from the Alexandria database"}, "values": {"mean_charges_e": {"Ca": 1.43, "Hf": 2.37, "Zr": 2.32, "N": -1.89}, "mean_basin_volumes_Å3": {"Ca": 11.6, "Hf": 10.8, "Zr": 10.9, "N": 15.1}}, "ground_state": {"method": "r²SCAN", "program": "our DFT code", "energy_above_hull_meV_per_atom": 1, "magnetic_order": "none"}, "notes_on_the_results": {"notes": ["The remaining notes are on the crystal's structure and ground state.", "At its size, the gap in r²SCAN is typically 20 to 40% too narrow, by our tests, and can be under half the real one."]}, "run_times": {"this_property": ["Our DFT code, r²SCAN single point with Bader charges (8 atoms, 384 k-points): 16 s on 4 vCPUs (AMD EPYC)."]}}